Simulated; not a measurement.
{"series": "Ir on Ti's site in different crystals", "what_changes": "the host, in order of its band gap", "about": "These values are gathered from the members' own records, and the series may have further members that aren't given here. A pair of members is compared in the methods that have both. The methods disagree on it if two put it in opposite orders, each by more than any stated margin, and it's otherwise too close to tell if one is within that margin. Signs are counted likewise. A percentage is null where the mean size is within the margin. Agreement between methods doesn't show that they're right.", "quantities": [{"quantity": "the donor level, at which it stops being positive, in eV below the conduction-band bottom", "methods_and_checks": ["Each member is one guest atom in a supercell at one k-point, corrected for the cell's size, and usually by a larger cell in r²SCAN, which in narrow gaps has four. With VASP its structures were searched for in PBEsol and relaxed in r²SCAN, with rVV10 where that is named. The hybrids HSE06 and DD-RSH-CAM, in our DFT code, start mainly from those and from each other's, and r²SCAN's levels are set against HSE06's band edges, so the three aren't independent. Spin–orbit coupling is left out. Where an element has several sites, members may be on different ones. A value that isn't settled is left out, and the members' own records have further doubts. On 104 measured levels r²SCAN was 14% of the gap off on average, which passed our mark. It missed on 3d metals on a site and in Ge. On 105 measured levels HSE06 was 13% of the gap off on average, which passed our mark. It missed on 3d metals on a site, on interstitials and in Ge. On 98 measured levels DD-RSH-CAM was 16% of the gap off on average, which passed our mark. It missed on 3d metals on a site, on interstitials, in Ge, on single acceptors, on interstitial hydrogen and on 3d metals. The tests of the method as it's run here weren't blind: the calculation, and our rules for which values count, were refined after results on those cases had been seen, though nothing was fitted to them. In earlier blind tests against measurement, all three passed our mark on hydrogen and missed it on single donors, and r²SCAN passed it on 3d metals and missed it on single acceptors. A level in the gap is never negative, so the tally of signs says nothing here."], "members": [{"member": "PbTiO3 (P4mm)", "r²SCAN": 1.97, "HSE06": 2.02, "DD-RSH-CAM": 2.54}, {"member": "TiO2 (P4_2/mnm)", "note": "It was also given starting structures that our other runs suggested, which other members may have lacked.", "r²SCAN": 1.84, "HSE06": 1.88, "DD-RSH-CAM": 2.37}, {"member": "BaTiO3 (P4mm)", "note": "The host is probably unstable at 0 K. It has no larger supercell.", "r²SCAN": 1.6, "HSE06": 1.69, "DD-RSH-CAM": 2.23}, {"member": "SrTiO3 (Pm-3m)", "note": "The host is probably unstable at 0 K. It has no larger supercell.", "r²SCAN": 1.55, "HSE06": 1.64, "DD-RSH-CAM": 2.19}, {"member": "TiO2 (I4_1/amd)", "note": "It isn't settled in DD-RSH-CAM.", "r²SCAN": 1.49, "HSE06": 1.54}, {"member": "BaTiO3 (R3m)", "note": "At a charge of +5 and +4 the larger supercell gave no usable energy for its lowest state.", "r²SCAN": 2.09, "HSE06": 2.36, "DD-RSH-CAM": 2.94}, {"member": "Pb2ZrTiO6 (R3m)", "r²SCAN": 2.4, "HSE06": 2.62, "DD-RSH-CAM": 2.97}], "agreement": {"margin": 0.05, "all methods": {"on_each_member's_sign": {"agree": 7, "disagree": 0}, "on_each_pair's_order": {"agree": 19, "disagree": 0, "too_close_to_tell": 2}}, "HSE06 against r²SCAN": {"on_each_member's_sign": {"agree": 7, "disagree": 0}, "on_each_pair's_order": {"agree": 20, "disagree": 0, "too_close_to_tell": 1}, "mean_difference": 0.116, "mean_absolute_difference_as_percent_of_the_mean_size": 6.3, "mean_absolute_difference_in_changes_between_members_as_percent_of_their_mean_size": 25.6}, "DD-RSH-CAM against r²SCAN": {"on_each_member's_sign": {"agree": 6, "disagree": 0}, "on_each_pair's_order": {"agree": 13, "disagree": 0, "too_close_to_tell": 2}, "mean_difference": 0.632, "mean_absolute_difference_as_percent_of_the_mean_size": 33.1, "mean_absolute_difference_in_changes_between_members_as_percent_of_their_mean_size": 32.0}}}, {"quantity": "the acceptor level, at which it turns negative, in eV above the valence-band top", "methods_and_checks": ["Each member is one guest atom in a supercell at one k-point, corrected for the cell's size, and usually by a larger cell in r²SCAN, which in narrow gaps has four. With VASP its structures were searched for in PBEsol and relaxed in r²SCAN, with rVV10 where that is named. The hybrids HSE06 and DD-RSH-CAM, in our DFT code, start mainly from those and from each other's, and r²SCAN's levels are set against HSE06's band edges, so the three aren't independent. Spin–orbit coupling is left out. Where an element has several sites, members may be on different ones. A value that isn't settled is left out, and the members' own records have further doubts. On 104 measured levels r²SCAN was 14% of the gap off on average, which passed our mark. It missed on 3d metals on a site and in Ge. On 105 measured levels HSE06 was 13% of the gap off on average, which passed our mark. It missed on 3d metals on a site, on interstitials and in Ge. On 98 measured levels DD-RSH-CAM was 16% of the gap off on average, which passed our mark. It missed on 3d metals on a site, on interstitials, in Ge, on single acceptors, on interstitial hydrogen and on 3d metals. The tests of the method as it's run here weren't blind: the calculation, and our rules for which values count, were refined after results on those cases had been seen, though nothing was fitted to them. In earlier blind tests against measurement, all three passed our mark on hydrogen and missed it on single donors, and r²SCAN passed it on 3d metals and missed it on single acceptors. A level in the gap is never negative, so the tally of signs says nothing here."], "members": [{"member": "PbTiO3 (P4mm)", "r²SCAN": 1.35, "HSE06": 1.38, "DD-RSH-CAM": 1.57}, {"member": "TiO2 (P4_2/mnm)", "note": "It was also given starting structures that our other runs suggested, which other members may have lacked.", "r²SCAN": 1.83, "HSE06": 1.91, "DD-RSH-CAM": 2.19}, {"member": "BaTiO3 (P4mm)", "note": "The host is probably unstable at 0 K. It has no larger supercell.", "r²SCAN": 1.77, "HSE06": 1.71, "DD-RSH-CAM": 2.1}, {"member": "SrTiO3 (Pm-3m)", "note": "The host is probably unstable at 0 K. It has no larger supercell.", "r²SCAN": 1.89, "HSE06": 1.84, "DD-RSH-CAM": 2.27}, {"member": "TiO2 (I4_1/amd)", "note": "It isn't settled in DD-RSH-CAM.", "r²SCAN": 2.64, "HSE06": 2.77}, {"member": "BaTiO3 (R3m)", "note": "At a charge of +5 and +4 the larger supercell gave no usable energy for its lowest state.", "r²SCAN": 2.0, "HSE06": 2.04, "DD-RSH-CAM": 2.46}, {"member": "Pb2ZrTiO6 (R3m)", "r²SCAN": 1.81, "HSE06": 1.75, "DD-RSH-CAM": 1.84}], "agreement": {"margin": 0.05, "all methods": {"on_each_member's_sign": {"agree": 7, "disagree": 0}, "on_each_pair's_order": {"agree": 18, "disagree": 1, "too_close_to_tell": 2}}, "HSE06 against r²SCAN": {"on_each_member's_sign": {"agree": 7, "disagree": 0}, "on_each_pair's_order": {"agree": 18, "disagree": 1, "too_close_to_tell": 2}, "mean_difference": 0.0157, "mean_absolute_difference_as_percent_of_the_mean_size": 3.4, "mean_absolute_difference_in_changes_between_members_as_percent_of_their_mean_size": 21.3}, "DD-RSH-CAM against r²SCAN": {"on_each_member's_sign": {"agree": 6, "disagree": 0}, "on_each_pair's_order": {"agree": 13, "disagree": 0, "too_close_to_tell": 2}, "mean_difference": 0.297, "mean_absolute_difference_as_percent_of_the_mean_size": 16.7, "mean_absolute_difference_in_changes_between_members_as_percent_of_their_mean_size": 73.3}}}, {"quantity": "formation energy from the elements at 0 K, with the Fermi level in mid-gap, in eV", "methods_and_checks": ["The guest comes from its element at 0 K, and any atom that it replaces returns to its own, so no compound limits their chemical potentials. The Fermi level is in the middle of HSE06's gap, and each method has its own lowest charge there. The elements have r²SCAN's structures and magnetic orders in each method, but for weak moments and moves worth under 0.05 eV, and any change that r²SCAN found in a larger supercell is added in each. Unless it's noted otherwise, the r²SCAN and rev-vdW-DF2 values are VASP's, shifted by our DFT code's difference from it on single points in r²SCAN. The HSE06 value comes from the same code and supercells as its levels, with no dispersion forces. The rev-vdW-DF2 value comes from single points in VASP on r²SCAN's structures and spins, at each charge within 0.5 eV of the lowest in r²SCAN. HSE06's and rev-vdW-DF2's formation energies haven't been checked against measurements."], "members": [{"member": "PbTiO3 (P4mm)", "note": "HSE06's value rests on elemental Ir and Ti, and a hybrid is poorly suited to a metal with partly filled d bands.", "r²SCAN": 8.6, "HSE06": 8.52, "rev-vdW-DF2": 8.22}, {"member": "TiO2 (P4_2/mnm)", "note": "HSE06's value rests on elemental Ir and Ti, and a hybrid is poorly suited to a metal with partly filled d bands. It was also given starting structures that our other runs suggested, which other members may have lacked.", "r²SCAN": 7.72, "HSE06": 7.62, "rev-vdW-DF2": 7.5}, {"member": "BaTiO3 (P4mm)", "note": "The charge in mid-gap is +1 in r²SCAN, 0 in HSE06, 0 in rev-vdW-DF2. HSE06's value rests on elemental Ir and Ti, and a hybrid is poorly suited to a metal with partly filled d bands. The host is probably unstable at 0 K. It has no larger supercell.", "r²SCAN": 7.79, "HSE06": 7.94, "rev-vdW-DF2": 7.64}, {"member": "SrTiO3 (Pm-3m)", "note": "HSE06's value rests on elemental Ir and Ti, and a hybrid is poorly suited to a metal with partly filled d bands. The shift of VASP's values is 0.22 eV downwards. The host is probably unstable at 0 K. It has no larger supercell.", "r²SCAN": 7.86, "HSE06": 7.93, "rev-vdW-DF2": 7.71}, {"member": "TiO2 (I4_1/amd)", "note": "HSE06's value rests on elemental Ir and Ti, and a hybrid is poorly suited to a metal with partly filled d bands. The shift of VASP's values is 0.20 eV downwards.", "r²SCAN": 8.34, "HSE06": 8.31, "rev-vdW-DF2": 8.17}, {"member": "BaTiO3 (R3m)", "note": "The charge in mid-gap is 0 in r²SCAN, −1 in rev-vdW-DF2. At a charge of +5 and +4 the larger supercell gave no usable energy for its lowest state.", "r²SCAN": 7.97, "rev-vdW-DF2": 7.68}, {"member": "Pb2ZrTiO6 (R3m)", "note": "HSE06's value rests on elemental Ir and Ti, and a hybrid is poorly suited to a metal with partly filled d bands.", "r²SCAN": 7.98, "HSE06": 7.7, "rev-vdW-DF2": 7.58}], "agreement": {"margin": 0.1, "all methods": {"on_each_member's_sign": {"agree": 7, "disagree": 0}, "on_each_pair's_order": {"agree": 12, "disagree": 2, "too_close_to_tell": 7}}, "rev-vdW-DF2 against r²SCAN": {"on_each_member's_sign": {"agree": 7, "disagree": 0}, "on_each_pair's_order": {"agree": 12, "disagree": 1, "too_close_to_tell": 8}, "mean_difference": -0.251, "mean_absolute_difference_as_percent_of_the_mean_size": 3.1, "mean_absolute_difference_in_changes_between_members_as_percent_of_their_mean_size": 34.5}, "HSE06 against r²SCAN": {"on_each_member's_sign": {"agree": 6, "disagree": 0}, "on_each_pair's_order": {"agree": 10, "disagree": 2, "too_close_to_tell": 3}, "mean_difference": -0.045, "mean_absolute_difference_as_percent_of_the_mean_size": 1.5, "mean_absolute_difference_in_changes_between_members_as_percent_of_their_mean_size": 43.9}}}]}